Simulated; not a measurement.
{"material": "Pmn2₁ Te₂SO₇(010) on Pnma TlF₃(010)", "family": "junctions of semiconductors and insulators", "design": {"substrate": "TlF3", "film": "Te2SO7", "fit": 1}, "method": "One abrupt interface between two stoichiometric slabs in vacuum, at 0 K, with the film strained to the substrate. Indices are on the axes of each space group's standard setting. Each crystal was relaxed beforehand in r²SCAN+rVV10 in VASP. The learned potential PET-MAD ranked its faces and endings, and with D3 chose the arrangement, and but for magnetic metals and some other magnets set the film's thinning and inner displacements and each slab's far face, which DFT holds as they are. r²SCAN+rVV10 in our DFT code (PAW, 480 eV, dipole correction) relaxed up to 6 Å on each side of the interface, and the same atoms of each slab alone, for up to three pairs of endings. The values are those of the pair with the highest work of separation less the cost of its two cuts, which is the potential's less what the bare slabs gain in DFT. Band edges are those of the unstrained bulk crystals in HSE06, plus any spin–orbit shift from r²SCAN in VASP, lined up by the atoms' potentials in each slab's middle, and followed to the interface along any field there.", "check_against_measurements": {"summary": "The valence offsets were compared with published measurements on 103 pairs, whatever face was measured, and the conduction offsets on 40, many of them derived from measured gaps. They were 0.91 and 0.93 eV off (root mean square). Half of the valence offsets were within 0.38 eV, but 19 missed by over 1 eV, and the worst by 3.9 eV. Sorted afterwards, those with a face that is said to be made neutral by a partly filled plane, or with a warning of a field, did no better than predicting no change, and those with a gap of over 6 eV were about 1.2 eV off. The work and the dipole are unchecked. About a fifth of the library was added after this comparison: most of its magnets, ordered alloys and semimetals, every crystal of over 24 atoms, and those with Pr, Nd or a noble gas.", "properties": {"valence offset": {"bar": "missed, with a mean error in a change of 0.92 eV, against a bar of 0.35 and 1.76 for predicting no change", "least_change_taken_as_resolved": "0.95 eV"}, "conduction offset": {"bar": "missed, with a mean error in a change of 0.70 eV, against a bar of 0.35 and 1.42 for predicting no change", "least_change_taken_as_resolved": "0.95 eV"}}}, "warnings": ["Nothing tests how far the two crystals would react in time, or whether this interface could be grown. Other faces, endings or oxygen contents can give very different values."], "caution": "Some of these results are doubtful; see the notes after them.", "substrate": {"formula": "TlF3", "space_group": "Pnma", "lattice_lengths_A": [5.979, 6.957, 4.694], "face": "(010)", "cells_in_the_ending": 1, "outer_planes_before_relaxing": "F₂, Tl₂F₂ at 1.3 Å, F₂ at 2.6 Å", "on_the_relaxed_bare_face": "each element's outermost atom lies at a depth of 0.0 Å for F and 1.3 Å for Tl", "hse06_gap_eV": 3.24, "r2scan_rvv10_gap_without_spin_orbit_coupling_eV": 1.88, "spin_orbit_coupling_included": true, "bare_ionisation_energy_eV": 11.13, "bare_electron_affinity_eV": 7.89}, "film": {"formula": "Te2SO7", "space_group": "Pmn2_1", "lattice_lengths_A": [8.824, 6.931, 4.598], "face": "(010)", "cells_in_the_ending": 1, "outer_planes_before_relaxing": "O, SO₂ at 1.5 Å, O at 2.4 Å", "on_the_relaxed_bare_face": "each element's outermost atom lies at a depth of 0.0 Å for O, 1.3 Å for S and 3.2 Å for Te", "note": "The lattice lengths are the unstrained crystal's, and the bare levels the strained film's.", "hse06_gap_eV": 4.83, "r2scan_rvv10_gap_without_spin_orbit_coupling_eV": 4.11, "spin_orbit_coupling_included": true, "bare_ionisation_energy_eV": 9.08, "bare_electron_affinity_eV": 4.26}, "fit": "2 cells of Te₂SO₇(010) on 3 of TlF₃(010), with [001] along [001], in 84.2 Å² and 264 atoms; the film is strained by +2.1% and +1.6% in the plane and −1.0% along its normal", "values": {"valence_offset_eV": 1.34, "conduction_offset_eV": 2.92, "work_of_separation_J_per_m2": 0.22, "shortest_distance_across_A": 2.56, "interface_dipole_eV": -0.71, "alignment": "staggered (type II), with the lower conduction edge in TlF₃ and the higher valence edge in Te₂SO₇"}, "standard_errors": {}, "definitions": {"valence_offset_eV": "The film's valence edge less the substrate's.", "conduction_offset_eV": "The film's conduction edge less the substrate's.", "work_of_separation_J_per_m2": "The energy to part the interface into two relaxed slabs, with the film still strained.", "shortest_distance_across_A": "The shortest distance between an atom of the substrate and one of the film.", "interface_dipole_eV": "How far joining raises the film's levels against the substrate's, from where a common vacuum level puts them."}, "search": ["the learned potential PET-MAD, with D3's dispersion, relaxed 32 placings, and has a work of separation of 0.21 J/m² for this one", "TlF₃ ends, before relaxing and in one cell of its face, in F₂, Tl₂F₂ at 1.3 Å, F₂ at 2.6 Å", "Te₂SO₇ ends, before relaxing and in one cell of its face, in O, SO₂ at 1.5 Å, O at 2.4 Å"], "other_endings": [], "bonding": "shortest distance across 2.56 Å (O–Tl, the film's atom first); contacts within 1.17 times their covalent radii and 0.7 Å of both atoms' shortest: none", "structure": {"cell_A": [[4.694, 0.0, 0.0], [0.0, 17.936, 0.0], [0.0, 0.0, 57.6]], "symbols": "F F Tl Tl F F F F F F Tl Tl F F F F F F Tl Tl F F F F F F Tl Tl F F F F F F Tl Tl F F F F F F Tl Tl F F F F F F Tl Tl F F F F F F Tl Tl F F F F F F Tl Tl F F F F F F Tl Tl F F F F F F Tl Tl F F F F F F Tl Tl F F F F F F Tl Tl F F F F F F Tl Tl F F F F F F Tl Tl F F F F F F Tl Tl F F F F F F Tl Tl F F F F F F Tl Tl F F F F O S O O O Te Te O O O O O O Te Te O O O O S S O O O O Te Te O O O O O O Te Te O O O O S S O O O O Te Te O O O O O O Te Te O O O S O O S O O O Te Te O O O O O O Te Te O O O O S S O O O O Te Te O O O O O O Te Te O O O O S S O O O O Te Te O O O O O O Te Te O O O S O", "substrate_atoms": 144, "positions_from_the_learned_potential_A": [[3.19, 3.96, 6.93], [3.86, 0.97, 6.93], [4.43, 5.23, 8.2], [2.62, 2.24, 8.19], [0.7, 3.24, 8.05], [1.65, 0.25, 8.04], [3.94, 0.98, 9.53], [3.1, 3.98, 9.53], [0.74, 5.02, 10.39], [1.61, 2.03, 10.39], [0.2, 0.77, 11.69], [2.15, 3.76, 11.69], [4.12, 2.79, 11.71], [2.92, 5.77, 11.71], [1.64, 2.0, 12.97], [0.71, 4.99, 12.97], [3.06, 3.98, 13.89], [3.99, 0.99, 13.89], [4.5, 5.2, 15.17], [2.55, 2.21, 15.17], [0.57, 3.17, 15.17], [1.78, 0.18, 15.17], [3.99, 0.99, 16.45], [3.06, 3.98, 16.45], [0.71, 4.99, 17.37], [1.64, 2.0, 17.37], [0.2, 0.78, 18.65], [2.15, 3.77, 18.65], [4.13, 2.81, 18.65], [2.91, 5.8, 18.65], [1.64, 2.0, 19.93], [0.71, 4.99, 19.93], [3.06, 3.98, 20.84], [3.99, 0.99, 20.84], [4.5, 5.2, 22.11], [2.56, 2.21, 22.12], [0.58, 3.19, 22.12], [1.78, 0.21, 22.13], [3.97, 0.92, 23.42], [3.08, 3.96, 23.41], [0.75, 4.97, 24.3], [1.64, 2.01, 24.3], [0.3, 0.74, 25.59], [2.13, 3.77, 25.61], [4.02, 2.71, 25.64], [3.03, 5.8, 25.71], [1.48, 2.05, 26.9], [0.89, 5.07, 26.87], [3.19, 9.94, 6.93], [3.86, 6.95, 6.93], [4.43, 11.21, 8.2], [2.62, 8.22, 8.19], [0.7, 9.22, 8.05], [1.65, 6.23, 8.04], [3.94, 6.96, 9.53], [3.1, 9.96, 9.53], [0.74, 11.0, 10.39], [1.61, 8.01, 10.39], [0.2, 6.75, 11.69], [2.15, 9.74, 11.69], [4.12, 8.76, 11.71], [2.92, 11.75, 11.71], [1.64, 7.98, 12.97], [0.71, 10.97, 12.97], [3.06, 9.96, 13.89], [3.99, 6.97, 13.89], [4.5, 11.18, 15.17], [2.55, 8.19, 15.17], [0.57, 9.15, 15.17], [1.78, 6.16, 15.17], [3.99, 6.97, 16.45], [3.06, 9.96, 16.45], [0.71, 10.97, 17.37], [1.64, 7.98, 17.37], [0.2, 6.76, 18.65], [2.15, 9.75, 18.65], [4.13, 8.79, 18.65], [2.91, 11.77, 18.65], [1.64, 7.98, 19.93], [0.71, 10.97, 19.93], [3.06, 9.96, 20.84], [3.99, 6.97, 20.84], [4.49, 11.18, 22.12], [2.56, 8.2, 22.11], [0.58, 9.18, 22.13], [1.78, 6.19, 22.13], [3.98, 6.95, 23.41], [3.08, 9.92, 23.43], [0.73, 10.97, 24.33], [1.6, 7.99, 24.32], [0.28, 6.74, 25.58], [2.05, 9.73, 25.64], [3.97, 8.73, 25.82], [3.02, 11.7, 25.77], [1.47, 8.02, 26.96], [0.82, 11.01, 26.93], [3.19, 15.92, 6.93], [3.86, 12.93, 6.93], [4.43, 17.19, 8.2], [2.62, 14.2, 8.19], [0.7, 15.2, 8.05], [1.65, 12.21, 8.04], [3.94, 12.94, 9.53], [3.1, 15.93, 9.53], [0.74, 16.98, 10.39], [1.61, 13.99, 10.39], [0.2, 12.73, 11.69], [2.15, 15.72, 11.69], [4.12, 14.74, 11.71], [2.92, 17.73, 11.71], [1.64, 13.96, 12.97], [0.71, 16.95, 12.97], [3.06, 15.94, 13.89], [3.99, 12.95, 13.89], [4.5, 17.16, 15.17], [2.55, 14.17, 15.17], [0.57, 15.13, 15.17], [1.78, 12.14, 15.17], [3.99, 12.95, 16.45], [3.06, 15.94, 16.45], [0.71, 16.95, 17.37], [1.64, 13.96, 17.37], [0.2, 12.74, 18.65], [2.15, 15.73, 18.65], [4.13, 14.76, 18.65], [2.91, 17.75, 18.65], [1.64, 13.96, 19.93], [0.71, 16.95, 19.93], [3.06, 15.94, 20.84], [3.99, 12.95, 20.84], [4.5, 17.16, 22.1], [2.54, 14.17, 22.11], [0.57, 15.15, 22.12], [1.77, 12.15, 22.12], [3.95, 12.91, 23.43], [3.08, 15.9, 23.41], [0.76, 16.93, 24.31], [1.6, 13.94, 24.3], [0.23, 12.72, 25.63], [2.08, 15.7, 25.6], [4.02, 14.75, 25.73], [3.07, 17.69, 25.81], [1.51, 14.0, 26.86], [0.87, 16.98, 26.95], [1.25, 17.66, 50.67], [0.66, 17.66, 49.39], [4.48, 0.94, 49.18], [4.47, 16.44, 49.18], [1.65, 17.66, 48.25], [3.28, 1.46, 47.43], [3.29, 15.91, 47.44], [0.25, 2.18, 46.81], [0.26, 15.2, 46.82], [3.77, 17.65, 46.74], [1.41, 4.2, 45.53], [2.61, 1.78, 45.53], [2.62, 15.58, 45.54], [0.93, 2.42, 44.93], [0.94, 14.96, 44.94], [1.02, 17.65, 43.99], [4.0, 4.21, 43.82], [2.06, 2.99, 43.04], [2.06, 14.39, 43.04], [2.91, 4.2, 42.84], [0.53, 17.66, 42.62], [4.4, 0.95, 42.41], [4.41, 16.42, 42.41], [1.61, 17.66, 41.62], [3.4, 4.2, 41.46], [3.26, 1.52, 40.53], [3.27, 15.86, 40.54], [0.27, 2.13, 39.93], [0.27, 15.25, 39.94], [3.68, 17.66, 39.95], [1.35, 4.2, 38.67], [2.63, 1.81, 38.65], [2.63, 15.56, 38.66], [0.93, 2.42, 38.06], [0.93, 14.96, 38.07], [1.02, 17.65, 37.13], [4.0, 4.21, 36.96], [2.06, 2.99, 36.18], [2.06, 14.39, 36.18], [2.91, 4.2, 35.98], [0.53, 17.66, 35.76], [4.4, 0.95, 35.55], [4.41, 16.42, 35.55], [1.61, 17.66, 34.76], [3.39, 4.21, 34.6], [3.22, 1.51, 33.68], [3.27, 15.87, 33.64], [0.21, 2.16, 33.09], [0.26, 15.24, 33.01], [3.74, 17.67, 33.08], [1.33, 4.19, 31.85], [2.53, 1.74, 31.81], [2.59, 15.69, 31.77], [0.86, 2.44, 31.18], [0.95, 14.91, 31.13], [3.95, 4.15, 30.28], [2.01, 2.94, 29.48], [2.27, 14.43, 29.44], [2.89, 4.14, 29.22], [3.41, 4.07, 27.91], [1.25, 8.69, 50.67], [0.66, 8.69, 49.39], [4.48, 9.91, 49.18], [4.47, 7.48, 49.18], [1.65, 8.69, 48.25], [3.28, 10.43, 47.43], [3.29, 6.95, 47.44], [0.25, 11.14, 46.81], [0.26, 6.24, 46.82], [3.77, 8.69, 46.74], [1.41, 13.17, 45.53], [2.61, 10.75, 45.53], [2.62, 6.61, 45.54], [0.93, 11.39, 44.93], [0.94, 5.99, 44.94], [1.02, 8.69, 43.99], [4.0, 13.17, 43.82], [2.06, 11.96, 43.04], [2.06, 5.42, 43.04], [2.91, 13.17, 42.84], [0.53, 8.69, 42.62], [4.4, 9.92, 42.41], [4.41, 7.45, 42.41], [1.61, 8.69, 41.62], [3.4, 13.17, 41.46], [3.26, 10.49, 40.53], [3.27, 6.89, 40.54], [0.27, 11.09, 39.93], [0.27, 6.29, 39.94], [3.68, 8.69, 39.95], [1.35, 13.17, 38.67], [2.63, 10.78, 38.65], [2.63, 6.59, 38.66], [0.93, 11.38, 38.06], [0.93, 5.99, 38.07], [1.02, 8.69, 37.13], [4.0, 13.17, 36.96], [2.06, 11.96, 36.18], [2.06, 5.42, 36.18], [2.91, 13.17, 35.98], [0.53, 8.69, 35.76], [4.4, 9.92, 35.55], [4.41, 7.45, 35.55], [1.61, 8.69, 34.76], [3.4, 13.17, 34.6], [3.27, 10.49, 33.62], [3.25, 6.91, 33.65], [0.27, 11.12, 33.01], [0.24, 6.28, 33.05], [3.74, 8.69, 33.05], [1.48, 13.18, 31.84], [2.61, 10.71, 31.75], [2.56, 6.65, 31.77], [0.95, 11.46, 31.12], [0.9, 5.94, 31.14], [4.01, 13.16, 30.52], [2.2, 12.0, 29.4], [2.07, 5.38, 29.44], [3.11, 13.19, 29.29], [3.88, 13.18, 28.11]], "relaxed_positions_A": [[3.19, 3.96, 6.93], [3.86, 0.97, 6.93], [4.43, 5.23, 8.2], [2.62, 2.24, 8.19], [0.7, 3.24, 8.05], [1.65, 0.25, 8.04], [3.94, 0.98, 9.53], [3.1, 3.98, 9.53], [0.74, 5.02, 10.39], [1.61, 2.03, 10.39], [0.2, 0.77, 11.69], [2.15, 3.76, 11.69], [4.12, 2.79, 11.71], [2.92, 5.77, 11.71], [1.64, 2.0, 12.97], [0.71, 4.99, 12.97], [3.06, 3.98, 13.89], [3.99, 0.99, 13.89], [4.5, 5.2, 15.17], [2.55, 2.21, 15.17], [0.57, 3.17, 15.17], [1.78, 0.18, 15.17], [3.99, 0.99, 16.45], [3.06, 3.98, 16.45], [0.71, 4.99, 17.37], [1.64, 2.0, 17.37], [0.2, 0.78, 18.65], [2.15, 3.77, 18.65], [4.13, 2.81, 18.65], [2.91, 5.8, 18.65], [1.64, 2.0, 19.93], [0.71, 4.99, 19.93], [3.06, 3.98, 20.84], [3.99, 0.99, 20.84], [4.5, 5.2, 22.13], [2.56, 2.22, 22.13], [0.58, 3.17, 22.11], [1.77, 0.21, 22.1], [3.98, 0.96, 23.41], [3.1, 3.97, 23.42], [0.75, 4.96, 24.31], [1.63, 2.03, 24.28], [0.3, 0.76, 25.56], [2.14, 3.77, 25.66], [4.03, 2.73, 25.63], [3.04, 5.81, 25.66], [1.49, 2.02, 26.88], [0.86, 5.08, 26.85], [3.19, 9.94, 6.93], [3.86, 6.95, 6.93], [4.43, 11.21, 8.2], [2.62, 8.22, 8.19], [0.7, 9.22, 8.05], [1.65, 6.23, 8.04], [3.94, 6.96, 9.53], [3.1, 9.96, 9.53], [0.74, 11.0, 10.39], [1.61, 8.01, 10.39], [0.2, 6.75, 11.69], [2.15, 9.74, 11.69], [4.12, 8.76, 11.71], [2.92, 11.75, 11.71], [1.64, 7.98, 12.97], [0.71, 10.97, 12.97], [3.06, 9.96, 13.89], [3.99, 6.97, 13.89], [4.5, 11.18, 15.17], [2.55, 8.19, 15.17], [0.57, 9.15, 15.17], [1.78, 6.16, 15.17], [3.99, 6.97, 16.45], [3.06, 9.96, 16.45], [0.71, 10.97, 17.37], [1.64, 7.98, 17.37], [0.2, 6.76, 18.65], [2.15, 9.75, 18.65], [4.13, 8.79, 18.65], [2.91, 11.77, 18.65], [1.64, 7.98, 19.93], [0.71, 10.97, 19.93], [3.06, 9.96, 20.84], [3.99, 6.97, 20.84], [4.48, 11.19, 22.14], [2.55, 8.2, 22.11], [0.58, 9.18, 22.11], [1.77, 6.18, 22.11], [3.97, 6.96, 23.42], [3.06, 9.94, 23.42], [0.74, 10.99, 24.32], [1.61, 7.99, 24.28], [0.28, 6.76, 25.56], [2.07, 9.74, 25.6], [3.98, 8.74, 25.78], [3.01, 11.72, 25.73], [1.49, 8.03, 26.91], [0.84, 10.99, 26.92], [3.19, 15.92, 6.93], [3.86, 12.93, 6.93], [4.43, 17.19, 8.2], [2.62, 14.2, 8.19], [0.7, 15.2, 8.05], [1.65, 12.21, 8.04], [3.94, 12.94, 9.53], [3.1, 15.93, 9.53], [0.74, 16.98, 10.39], [1.61, 13.99, 10.39], [0.2, 12.73, 11.69], [2.15, 15.72, 11.69], [4.12, 14.74, 11.71], [2.92, 17.73, 11.71], [1.64, 13.96, 12.97], [0.71, 16.95, 12.97], [3.06, 15.94, 13.89], [3.99, 12.95, 13.89], [4.5, 17.16, 15.17], [2.55, 14.17, 15.17], [0.57, 15.13, 15.17], [1.78, 12.14, 15.17], [3.99, 12.95, 16.45], [3.06, 15.94, 16.45], [0.71, 16.95, 17.37], [1.64, 13.96, 17.37], [0.2, 12.74, 18.65], [2.15, 15.73, 18.65], [4.13, 14.76, 18.65], [2.91, 17.75, 18.65], [1.64, 13.96, 19.93], [0.71, 16.95, 19.93], [3.06, 15.94, 20.84], [3.99, 12.95, 20.84], [4.5, 17.16, 22.1], [2.54, 14.16, 22.13], [0.58, 15.14, 22.11], [1.78, 12.14, 22.1], [3.93, 12.93, 23.44], [3.07, 15.93, 23.41], [0.77, 16.94, 24.26], [1.58, 13.94, 24.29], [0.22, 12.73, 25.68], [2.08, 15.71, 25.57], [4.02, 14.75, 25.71], [3.07, 17.7, 25.76], [1.54, 14.01, 26.86], [0.87, 17.0, 26.9], [1.26, 17.64, 50.69], [0.67, 17.64, 49.4], [4.49, 0.92, 49.19], [4.49, 16.42, 49.19], [1.66, 17.64, 48.27], [3.3, 1.44, 47.44], [3.3, 15.89, 47.45], [0.27, 2.16, 46.83], [0.28, 15.18, 46.84], [3.78, 17.63, 46.75], [1.43, 4.18, 45.55], [2.63, 1.76, 45.55], [2.64, 15.56, 45.55], [0.94, 2.4, 44.94], [0.95, 14.94, 44.95], [1.04, 17.64, 44.01], [4.01, 4.19, 43.84], [2.07, 2.97, 43.05], [2.07, 14.37, 43.06], [2.92, 4.18, 42.85], [0.55, 17.64, 42.63], [4.42, 0.94, 42.42], [4.42, 16.4, 42.42], [1.62, 17.64, 41.63], [3.41, 4.18, 41.47], [3.28, 1.5, 40.54], [3.29, 15.84, 40.55], [0.28, 2.11, 39.95], [0.29, 15.23, 39.95], [3.69, 17.64, 39.96], [1.36, 4.18, 38.68], [2.64, 1.79, 38.66], [2.64, 15.54, 38.67], [0.94, 2.4, 38.08], [0.95, 14.94, 38.08], [1.04, 17.64, 37.15], [4.01, 4.19, 36.98], [2.07, 2.97, 36.19], [2.07, 14.37, 36.2], [2.92, 4.18, 35.99], [0.55, 17.64, 35.77], [4.42, 0.94, 35.56], [4.42, 16.4, 35.57], [1.62, 17.64, 34.77], [3.4, 4.18, 34.61], [3.22, 1.47, 33.71], [3.28, 15.85, 33.67], [0.2, 2.11, 33.1], [0.27, 15.23, 33.04], [3.72, 17.64, 33.1], [1.31, 4.16, 31.88], [2.54, 1.73, 31.83], [2.6, 15.63, 31.8], [0.86, 2.41, 31.22], [0.96, 14.87, 31.18], [3.97, 4.14, 30.26], [2.0, 2.94, 29.5], [2.28, 14.39, 29.47], [2.88, 4.13, 29.22], [3.37, 4.07, 27.88], [1.26, 8.67, 50.69], [0.67, 8.67, 49.4], [4.49, 9.89, 49.19], [4.49, 7.46, 49.19], [1.66, 8.67, 48.27], [3.3, 10.41, 47.44], [3.3, 6.93, 47.45], [0.27, 11.12, 46.83], [0.28, 6.22, 46.84], [3.78, 8.67, 46.75], [1.43, 13.15, 45.55], [2.63, 10.73, 45.55], [2.64, 6.6, 45.55], [0.94, 11.37, 44.94], [0.95, 5.97, 44.95], [1.04, 8.67, 44.01], [4.01, 13.15, 43.84], [2.07, 11.94, 43.05], [2.07, 5.4, 43.06], [2.92, 13.15, 42.85], [0.55, 8.67, 42.63], [4.42, 9.9, 42.42], [4.42, 7.43, 42.42], [1.62, 8.67, 41.63], [3.41, 13.15, 41.47], [3.28, 10.47, 40.54], [3.29, 6.87, 40.55], [0.28, 11.07, 39.95], [0.29, 6.27, 39.95], [3.69, 8.67, 39.96], [1.36, 13.15, 38.68], [2.64, 10.76, 38.66], [2.64, 6.57, 38.67], [0.94, 11.36, 38.08], [0.95, 5.97, 38.08], [1.04, 8.67, 37.15], [4.01, 13.15, 36.98], [2.07, 11.94, 36.19], [2.07, 5.4, 36.2], [2.92, 13.15, 35.99], [0.55, 8.67, 35.77], [4.42, 9.9, 35.56], [4.42, 7.43, 35.57], [1.62, 8.67, 34.77], [3.41, 13.15, 34.62], [3.27, 10.45, 33.65], [3.25, 6.89, 33.69], [0.26, 11.06, 33.03], [0.23, 6.27, 33.07], [3.72, 8.66, 33.07], [1.47, 13.15, 31.88], [2.6, 10.67, 31.79], [2.57, 6.59, 31.81], [0.95, 11.42, 31.17], [0.9, 5.91, 31.2], [4.03, 13.13, 30.53], [2.22, 11.96, 29.44], [2.06, 5.37, 29.47], [3.11, 13.16, 29.31], [3.88, 13.15, 28.12]], "largest_force_eV_per_A": 0.246}, "notes_on_the_results": {"warnings": ["The calculated cell of TlF₃ differs in shape from its measured one by over 5%, so the fit and the strains may not be the real crystal's."]}, "run_times": ["structure search with the learned potential PET-MAD and D3 (264 atoms): 1,243 s on 16 vCPUs (AMD EPYC).", "r²SCAN+rVV10 potentials and edges of a bulk crystal in our DFT code, 2 runs (16 to 20 atoms): 5 to 8 s each on 16 vCPUs (AMD EPYC).", "HSE06 band edges of a bulk crystal in our DFT code, 2 runs (16 to 20 atoms): 10 to 12 s each on 16 vCPUs (AMD EPYC, Intel Xeon).", "r²SCAN+rVV10 relaxation of a slab in our DFT code, 3 runs (120 to 264 atoms): 308 to 2,338 s each on 16 vCPUs (Intel Xeon).", "r²SCAN+rVV10 single point of a slab in our DFT code (264 atoms): 253 s on 60 vCPUs (Intel Xeon).", "r²SCAN+rVV10 single point of a slab in our DFT code, 2 runs (120 to 144 atoms): 140 to 377 s each on 16 vCPUs (Intel Xeon)."]}